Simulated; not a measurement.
{"material": "Rh(111) on YAlO₃(001) (orthorhombic perovskite structure)", "family": "metal films on oxides and halides", "design": {"metal": "Rh(111)", "substrate": "YAlO3(001)"}, "interface": "Rh(111) on YAlO₃(001) (orthorhombic perovskite structure)", "metal_structure": "fcc", "model": "A clean film on a clean face, at 0 K. It is strained to a common cell with at least six of its atoms to a layer, and never to a smaller one or a multiple of that, even where the two lattices match, so it usually meets the face at many different sites. The work of adhesion is the work to part them, or twice the metal's surface energy if that is less. The contact angle follows from it by the Young–Dupré equation.", "method": "r²SCAN+rVV10 with PAW at 450 eV, in the DFT code. The learned potential PET-MAD searched for the face's reconstruction and the film's placing, and DFT relaxed the lowest that it found, with the ceramic's lower half held and the film's outer layers rigid. There is no dipole correction. Each material's crystal and surface energy, and an insulator's band edges, were calculated once beforehand, and aren't among this design's timed runs.", "check_against_measurements": {"summary": "The work of adhesion was compared with published wetting, mostly read at second hand (Harding 1970, Ogino 1973, Li 1992, Gladkikh 2015, and others). Nearly all is of liquid drops, whose works were divided by 0.78, the median ratio of the liquids' measured tensions to the calculated surface energies. On 46 pairs, changes were 0.73 J/m² off, against 0.84 for predicting none, but changes of substrate alone were no better than predicting none, and Fe, Co and Ni on silica came out about 1 J/m² too low. So the least change is supported only for a change of metal. A single contact angle, fitted to all pairs, does better, at 0.60. Pairs that reacted in the laboratory were left out, though some are allowed here, such as Ti on MgO. The angle was not scored, and the height and the barrier are unchecked. Three pairs that were found later, on Y₂O₃ and BaTiO₃, were missed by 0.4 to 0.6 J/m², and leave those figures nearly as they are. Only 16 of the listed crystals were compared, so the rest are unchecked, as are films of Sb, Bi and compounds.", "properties": {"work of adhesion": {"bar": "missed, with an error in a change of 0.73 J/m² where at most 0.45 was allowed, and 73% of signs right where 80% were needed", "least_change_taken_as_resolved": "0.8 J/m²"}}, "failed": {"a work of adhesion's change between two substrates": "an error in a change of 0.68 J/m², against a bar of 0.45 and 0.60 for predicting no change"}}, "work_of_adhesion_J_per_m2": 1.71, "work_to_part_J_per_m2": 1.71, "work_to_part_before_sides_relax_J_per_m2": 2.08, "work_to_part_by_PET_MAD_J_per_m2": 1.28, "given_back_as_sides_relax_J_per_m2": {"film": 0.09, "ceramic": 0.28}, "contact_angle_degrees": 111, "metal_surface_energy_J_per_m2": 2.67, "ceramic_surface_energy_mean_of_both_faces_J_per_m2": 2.05, "first_layer_above_highest_ceramic_atom_angstrom": 1.95, "first_layer_to_nearest_ceramic_atom": {"Rh–O": {"least_angstrom": 2.04, "mean_angstrom": 2.56, "film_atoms": 12, "film_atoms_near_the_least": 6, "near_means_within_angstrom": 0.35}, "Rh–Y": {"least_angstrom": 2.79, "mean_angstrom": 3.25, "film_atoms": 12, "film_atoms_near_the_least": 4, "near_means_within_angstrom": 0.35}, "Rh–Al": {"least_angstrom": 3.04, "mean_angstrom": 3.43, "film_atoms": 12, "film_atoms_near_the_least": 5, "near_means_within_angstrom": 0.35}}, "in_the_top_angstrom_of_a_cell_of_the_bare_face": "3 O, 2 Y and 2 Al", "area_angstrom2": 78.2, "film_principal_strains": [0.0579, -0.0087], "angle_as_laid_between_film_shortest_in_plane_bond_and_face_shortest_repeat_degrees": 0.0, "k_mesh": [5, 2, 1], "electron_barrier_with_HSE06_edges_eV": 3.83, "ceramic_HSE06_gap_on_its_mesh_eV": 7.38, "barrier_range_over_the_middle_atoms_eV": 0.55, "barrier_definition": "The bulk's HSE06 conduction edge, lined up on the electrostatic potential at the slab's middle atoms, less the slab's r²SCAN+rVV10 Fermi level. The range is the span of those atoms' line-ups. That span is between single sites of a thin, relaxed slab, and isn't the mean's error. In 173 test designs the innermost atoms alone moved the mean by at most about 0.25 eV.", "bulk_HSE06_and_r2SCAN_edges_seconds_on_16_CPUs": 37, "crystals": ["YAlO₃ is indexed in Pnma, with a = 5.310 Å, b = 7.362 Å, c = 5.168 Å, as DFT relaxed it. It started from the Materials Project's entry mp-3792, which PET-MAD relaxed first."], "structure_relaxed_by_PET_MAD": {"cell_angstrom": [[5.31, 0.0, 0.0], [0.0, 14.724, 0.0], [0.0, 0.0, 28.988]], "elements": ["O", "O", "O", "O", "O", "O", "Y", "Y", "Al", "Al", "Al", "Al", "Y", "Y", "O", "O", "O", "O", "O", "O", "O", "O", "O", "O", "O", "O", "Y", "Y", "Al", "Al", "Al", "Al", "Y", "Y", "O", "O", "O", "O", "O", "O", "O", "O", "O", "O", "O", "O", "Y", "Y", "Al", "Al", "Al", "Al", "Y", "Y", "O", "O", "O", "O", "O", "O", "O", "O", "O", "O", "O", "O", "Y", "Y", "Al", "Al", "Al", "Al", "Y", "Y", "O", "O", "O", "O", "O", "O", "Rh", "Rh", "Rh", "Rh", "Rh", "Rh", "Rh", "Rh", "Rh", "Rh", "Rh", "Rh", "Rh", "Rh", "Rh", "Rh", "Rh", "Rh", "Rh", "Rh", "Rh", "Rh", "Rh", "Rh", "Rh", "Rh", "Rh", "Rh", "Rh", "Rh", "Rh", "Rh", "Rh", "Rh", "Rh", "Rh", "Rh", "Rh", "Rh", "Rh", "Rh", "Rh", "Rh", "Rh", "Rh", "Rh", "Rh", "Rh"], "positions_angstrom": [[4.372, 0.128, 5.5], [4.372, 7.49, 5.5], [4.372, 3.552, 5.5], [4.372, 10.914, 5.5], [2.663, 5.521, 6.019], [2.663, 12.883, 6.019], [0.112, 1.84, 6.329], [0.112, 9.202, 6.329], [2.821, 14.673, 6.464], [2.821, 7.311, 6.464], [2.821, 3.731, 6.464], [2.821, 11.093, 6.464], [5.104, 5.521, 6.278], [5.104, 12.883, 6.278], [2.458, 1.84, 6.543], [2.458, 9.202, 6.543], [1.14, 3.955, 7.418], [1.14, 11.317, 7.418], [1.14, 7.088, 7.418], [1.14, 14.45, 7.418], [3.743, 7.078, 8.01], [3.743, 14.44, 8.01], [3.744, 3.965, 8.01], [3.744, 11.327, 8.01], [5.176, 1.84, 8.546], [5.176, 9.202, 8.546], [2.369, 5.521, 8.914], [2.369, 12.883, 8.914], [0.015, 14.723, 8.976], [0.015, 7.361, 8.976], [0.015, 3.682, 8.976], [0.015, 11.044, 8.976], [2.898, 1.84, 9.026], [2.898, 9.202, 9.026], [0.138, 5.521, 9.398], [0.138, 12.884, 9.398], [1.557, 3.358, 10.051], [1.557, 10.72, 10.051], [1.557, 0.323, 10.051], [1.557, 7.685, 10.051], [4.216, 0.329, 10.543], [4.218, 7.682, 10.551], [4.216, 3.36, 10.55], [4.216, 10.714, 10.543], [2.789, 5.522, 11.152], [2.803, 12.883, 11.152], [0.269, 1.832, 11.515], [0.27, 9.211, 11.518], [2.66, 14.713, 11.602], [2.642, 7.351, 11.603], [2.641, 3.692, 11.601], [2.66, 11.054, 11.602], [5.017, 5.525, 11.59], [5.042, 12.883, 11.614], [2.525, 1.843, 12.028], [2.527, 9.2, 12.028], [1.044, 4.0, 12.574], [1.078, 11.344, 12.576], [1.047, 7.046, 12.577], [1.079, 14.421, 12.576], [3.716, 7.053, 13.215], [3.783, 14.398, 13.198], [3.713, 3.989, 13.214], [3.784, 11.369, 13.2], [5.119, 1.84, 13.807], [5.125, 9.203, 13.813], [2.444, 5.517, 14.425], [2.502, 12.887, 14.383], [0.101, 14.702, 14.11], [0.048, 7.337, 14.086], [0.042, 3.708, 14.079], [0.102, 11.069, 14.115], [2.889, 1.859, 14.248], [2.89, 9.185, 14.248], [0.01, 5.523, 14.643], [0.165, 12.885, 14.65], [1.544, 3.443, 15.049], [1.678, 10.809, 15.012], [1.671, 0.24, 15.015], [1.558, 7.592, 15.059], [2.053, 10.534, 17.019], [4.69, 10.45, 17.009], [3.406, 12.898, 17.107], [2.041, 15.3, 17.017], [5.973, 12.908, 17.006], [4.695, 15.361, 17.006], [3.526, 17.888, 17.036], [2.192, 20.229, 17.192], [6.194, 17.861, 16.996], [4.835, 20.297, 16.88], [3.541, 7.966, 17.034], [6.185, 7.974, 16.995], [2.153, 8.882, 19.15], [4.823, 8.804, 19.115], [3.42, 11.261, 19.167], [2.079, 13.746, 19.171], [6.062, 11.325, 19.177], [4.75, 13.799, 19.197], [3.41, 16.189, 19.139], [2.159, 18.636, 19.22], [6.072, 16.248, 19.139], [4.824, 18.658, 19.139], [3.513, 21.093, 19.184], [6.136, 21.152, 19.2], [2.121, 7.258, 21.301], [4.776, 7.258, 21.301], [3.449, 9.712, 21.301], [2.121, 12.166, 21.301], [6.104, 9.712, 21.301], [4.776, 12.166, 21.301], [3.449, 14.62, 21.301], [2.121, 17.074, 21.301], [6.104, 14.62, 21.301], [4.776, 17.074, 21.301], [3.449, 19.528, 21.301], [6.104, 19.528, 21.301], [2.121, 10.53, 23.488], [4.776, 10.53, 23.488], [3.449, 12.984, 23.488], [2.121, 15.438, 23.488], [6.104, 12.984, 23.488], [4.776, 15.438, 23.488], [3.449, 17.892, 23.488], [2.121, 20.346, 23.488], [6.104, 17.892, 23.488], [4.776, 20.346, 23.488], [3.449, 8.076, 23.488], [6.104, 8.076, 23.488]]}, "structure_relaxed_by_DFT": {"cell_angstrom": [[5.31, 0.0, 0.0], [0.0, 14.724, 0.0], [0.0, 0.0, 28.988]], "elements": ["O", "O", "O", "O", "O", "O", "Y", "Y", "Al", "Al", "Al", "Al", "Y", "Y", "O", "O", "O", "O", "O", "O", "O", "O", "O", "O", "O", "O", "Y", "Y", "Al", "Al", "Al", "Al", "Y", "Y", "O", "O", "O", "O", "O", "O", "O", "O", "O", "O", "O", "O", "Y", "Y", "Al", "Al", "Al", "Al", "Y", "Y", "O", "O", "O", "O", "O", "O", "O", "O", "O", "O", "O", "O", "Y", "Y", "Al", "Al", "Al", "Al", "Y", "Y", "O", "O", "O", "O", "O", "O", "Rh", "Rh", "Rh", "Rh", "Rh", "Rh", "Rh", "Rh", "Rh", "Rh", "Rh", "Rh", "Rh", "Rh", "Rh", "Rh", "Rh", "Rh", "Rh", "Rh", "Rh", "Rh", "Rh", "Rh", "Rh", "Rh", "Rh", "Rh", "Rh", "Rh", "Rh", "Rh", "Rh", "Rh", "Rh", "Rh", "Rh", "Rh", "Rh", "Rh", "Rh", "Rh", "Rh", "Rh", "Rh", "Rh", "Rh", "Rh"], "positions_angstrom": [[4.372, 0.128, 5.5], [4.372, 7.49, 5.5], [4.372, 3.552, 5.5], [4.372, 10.914, 5.5], [2.663, 5.521, 6.019], [2.663, 12.883, 6.019], [0.112, 1.84, 6.329], [0.112, 9.202, 6.329], [2.821, 14.673, 6.464], [2.821, 7.311, 6.464], [2.821, 3.731, 6.464], [2.821, 11.093, 6.464], [5.104, 5.521, 6.278], [5.104, 12.883, 6.278], [2.458, 1.84, 6.543], [2.458, 9.202, 6.543], [1.14, 3.955, 7.418], [1.14, 11.317, 7.418], [1.14, 7.088, 7.418], [1.14, 14.45, 7.418], [3.743, 7.078, 8.01], [3.743, 14.44, 8.01], [3.744, 3.965, 8.01], [3.744, 11.327, 8.01], [5.176, 1.84, 8.546], [5.176, 9.202, 8.546], [2.369, 5.521, 8.914], [2.369, 12.883, 8.914], [0.015, 14.723, 8.976], [0.015, 7.361, 8.976], [0.015, 3.682, 8.976], [0.015, 11.044, 8.976], [2.898, 1.84, 9.026], [2.898, 9.202, 9.026], [0.138, 5.521, 9.398], [0.138, 12.884, 9.398], [1.557, 3.358, 10.051], [1.557, 10.72, 10.051], [1.557, 0.323, 10.051], [1.557, 7.685, 10.051], [4.214, 0.33, 10.53], [4.217, 7.684, 10.538], [4.216, 3.362, 10.538], [4.215, 10.715, 10.53], [2.785, 5.523, 11.14], [2.801, 12.885, 11.14], [0.271, 1.83, 11.51], [0.272, 9.217, 11.512], [2.663, 14.714, 11.599], [2.645, 7.356, 11.593], [2.645, 3.691, 11.593], [2.663, 11.057, 11.6], [5.012, 5.525, 11.587], [5.041, 12.885, 11.611], [2.527, 1.844, 12.014], [2.528, 9.202, 12.014], [1.056, 4.021, 12.571], [1.083, 11.355, 12.565], [1.059, 7.028, 12.574], [1.083, 14.416, 12.564], [3.722, 7.055, 13.182], [3.792, 14.394, 13.173], [3.72, 3.994, 13.181], [3.793, 11.379, 13.175], [5.124, 1.846, 13.77], [5.129, 9.202, 13.777], [2.406, 5.526, 14.329], [2.499, 12.888, 14.347], [0.108, 14.71, 14.093], [0.045, 7.343, 14.063], [0.04, 3.707, 14.059], [0.108, 11.066, 14.097], [2.898, 1.868, 14.238], [2.899, 9.181, 14.24], [-0.018, 5.526, 14.639], [0.182, 12.889, 14.667], [1.541, 3.449, 15.024], [1.682, 10.803, 14.981], [1.678, 0.25, 14.982], [1.551, 7.596, 15.031], [2.068, 10.521, 16.966], [4.709, 10.442, 16.983], [3.402, 12.89, 17.051], [2.052, 15.291, 16.968], [5.974, 12.896, 16.921], [4.704, 15.341, 16.977], [3.539, 17.832, 17.003], [2.2, 20.224, 17.11], [6.189, 17.838, 16.958], [4.854, 20.271, 16.835], [3.552, 7.978, 16.992], [6.193, 7.952, 16.961], [2.157, 8.87, 19.099], [4.82, 8.819, 19.098], [3.434, 11.272, 19.128], [2.081, 13.737, 19.121], [6.085, 11.326, 19.118], [4.758, 13.783, 19.143], [3.425, 16.198, 19.102], [2.154, 18.631, 19.16], [6.087, 16.233, 19.09], [4.817, 18.688, 19.098], [3.494, 21.103, 19.132], [6.128, 21.13, 19.134], [2.125, 7.258, 21.238], [4.78, 7.258, 21.238], [3.452, 9.712, 21.238], [2.125, 12.166, 21.238], [6.108, 9.712, 21.238], [4.78, 12.166, 21.238], [3.452, 14.62, 21.238], [2.125, 17.074, 21.238], [6.108, 14.62, 21.238], [4.78, 17.074, 21.238], [3.452, 19.528, 21.238], [6.108, 19.528, 21.238], [2.125, 10.53, 23.426], [4.78, 10.53, 23.426], [3.452, 12.984, 23.426], [2.125, 15.438, 23.426], [6.108, 12.984, 23.426], [4.78, 15.438, 23.426], [3.452, 17.892, 23.426], [2.125, 20.346, 23.426], [6.108, 17.892, 23.426], [4.78, 20.346, 23.426], [3.452, 8.076, 23.426], [6.108, 8.076, 23.426]]}, "run_times": ["search of a film's placings with PET-MAD (128 atoms): 89 s on 16 vCPUs (AMD EPYC).", "r²SCAN+rVV10 relaxation of a slab, 5 runs (48 to 128 atoms): 42 to 347 s each on 16 vCPUs (AMD EPYC).", "r²SCAN+rVV10 levels of a slab (128 atoms): 99 s on 16 vCPUs (AMD EPYC)."]}